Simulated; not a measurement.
{"material": "amorphous Sb₂₁Ge₁₀Te₅₉Se₁₀", "nominal_atomic_percent": {"Ge": 10.0, "Sb": 21.0, "Se": 10.0, "Te": 59.0}, "how_its_cells_were_made": "A learned potential (a NEP) cooled 6 melts of about 100 atoms (starting temperature 1200 K) at 0.7 to 2.1 K/ps, under 0.3 GPa, and another, PET-MAD, annealed them. VASP, in r²SCAN+rVV10 without spin, then relaxed each glass's atoms and volume at 0 K. The melts were cooled under a load, which was chosen to bring six trial glasses near their measured densities. So fast a quench leaves more disorder than a real glass has, and the composition may really crystallise or unmix.", "cell": "Number 6 of 6. One cell's values scatter about the glass's.", "atoms_in_the_cell": {"Ge": 10, "Sb": 22, "Se": 10, "Te": 60}, "structure": {"method": "A learned potential's quench, last relaxed in r²SCAN+rVV10 by our DFT code.", "cubic_cell_side_angstrom": 15.179, "positions_angstrom": {"Ge": [[9.92, 7.85, 13.46], [9.53, 0.62, 0.24], [4.64, 0.77, 13.94], [11.93, 7.87, 1.74], [12.94, 12.96, 4.73], [5.74, 8.09, 1.12], [4.5, 6.64, 5.35], [1.22, 2.42, 14.1], [9.56, 15.0, 4.43], [1.28, 6.33, 3.01]], "Sb": [[1.08, 14.18, 5.75], [12.58, 0.41, 8.13], [14.05, 11.39, 13.25], [4.53, 10.68, 4.82], [6.03, 11.98, 0.42], [3.09, 12.98, 12.76], [1.29, 5.84, 10.75], [0.61, 6.27, 6.68], [10.27, 12.59, 9.04], [9.53, 0.51, 11.44], [0.61, 14.28, 0.35], [1.43, 2.63, 3.64], [0.71, 2.53, 8.32], [5.41, 7.98, 10.73], [9.64, 4.14, 12.26], [7.9, 11.14, 11.81], [8.38, 2.84, 7.07], [10.15, 4.85, 2.15], [4.55, 1.01, 6.37], [4.76, 4.8, 8.42], [3.96, 12.46, 8.23], [11.12, 8.07, 9.57]], "Se": [[14.37, 1.03, 9.85], [3.55, 2.86, 14.39], [3.8, 14.25, 0.14], [5.56, 8.57, 6.64], [11.75, 14.31, 10.44], [7.84, 8.64, 12.72], [7.37, 9.8, 1.08], [11.58, 6.98, 11.93], [1.04, 11.69, 14.65], [0.93, 0.27, 13.08]], "Te": [[13.23, 14.33, 14.26], [14.66, 8.49, 12.74], [5.77, 13.0, 5.9], [11.0, 5.62, 7.92], [2.11, 11.29, 6.43], [2.23, 8.06, 12.54], [2.64, 15.0, 8.32], [14.94, 12.67, 10.84], [6.13, 2.17, 8.73], [11.14, 9.52, 15.02], [15.12, 12.8, 3.35], [13.49, 12.88, 7.3], [6.49, 15.05, 2.33], [6.37, 6.75, 3.31], [12.71, 5.52, 0.97], [7.83, 13.8, 9.95], [7.25, 5.87, 9.96], [10.24, 2.61, 9.63], [2.98, 0.12, 3.82], [14.13, 4.77, 8.55], [10.77, 10.81, 11.19], [6.44, 3.0, 4.77], [2.28, 8.11, 4.64], [6.66, 10.13, 9.45], [14.62, 1.56, 5.95], [3.37, 7.61, 8.76], [3.24, 8.86, 1.03], [8.4, 6.6, 7.51], [13.9, 8.73, 9.31], [2.88, 6.21, 14.71], [10.08, 7.31, 3.45], [2.08, 11.23, 10.52], [14.06, 8.52, 6.57], [11.31, 13.37, 0.91], [7.36, 9.22, 4.82], [11.11, 2.21, 13.8], [10.86, 9.81, 6.35], [3.17, 4.66, 2.37], [6.96, 1.72, 14.9], [9.41, 13.47, 14.05], [13.98, 9.29, 2.55], [7.22, 2.67, 12.16], [14.57, 5.12, 4.37], [8.83, 5.82, 14.69], [8.74, 15.14, 6.87], [3.69, 11.57, 2.05], [12.11, 0.14, 4.01], [8.47, 11.39, 6.52], [5.75, 6.17, 14.45], [3.12, 3.49, 6.22], [0.18, 7.49, 0.91], [15.11, 4.32, 12.84], [8.4, 13.14, 2.98], [8.61, 1.98, 3.21], [11.41, 10.97, 3.91], [4.83, 15.09, 11.54], [3.32, 3.89, 10.68], [10.75, 3.34, 4.61], [15.01, 2.16, 1.17], [4.96, 10.86, 13.24]]}}, "density": {"method": "The volume that VASP's r²SCAN+rVV10 gave after the learned potential's quench.", "known_error": "It was about 4% under the measured density in 32 chalcogenide glasses and films.", "g_per_cm3": 5.63}, "thermal_conductivity": {"method": "Calculated by the harmonic theory of Allen and Feldman, in r²SCAN+rVV10 without spin, by our plane-wave PAW DFT code. That relaxed the cell's atoms again at its volume, to 0.003 eV/Å, and found its force constants by perturbation theory, at 300 eV and Γ. They were interpolated to 4×4×4 wavevectors, with the long-ranged forces of the Born charges. A mode's diffusivity sums its couplings to the others by the heat flux, and we gave that sum's delta function a Gaussian's standard deviation of 0.28 meV, which is four spacings of the lower half of the modes. The modes have Bose–Einstein statistics, and the structure is frozen at every temperature. Anharmonicity, the long free paths of sound waves, any electrons' heat and a film's interfaces are left out.", "known_error": "It usually reads low, and it failed its check on changes. For about 35 chalcogenide glasses and films at room temperature, it gave a median of about 0.75 of the measured value, and 0.6 to 1.15 for eight in ten. Most bulk selenides read about 0.7, as did Ge₂Sb₂Te₅, the best-measured film, while one laboratory's films and two Te-rich glasses mostly read high. It followed the changes among bulk Ge–Ga–Se glasses, but among like tellurides it did worse than assuming none. Other temperatures are unchecked, and many such glasses soften or crystallise below 600 K.", "at_300_k_w_per_m_k": 0.15, "along_x_y_and_z_at_300_k_w_per_m_k": [0.147, 0.149, 0.152], "by_temperature_w_per_m_k": {"100 K": 0.139, "150 K": 0.145, "200 K": 0.148, "250 K": 0.149, "300 K": 0.15, "400 K": 0.15, "500 K": 0.15, "600 K": 0.151}}, "dielectric_response": {"method": "Perturbation theory in r²SCAN+rVV10 by our DFT code, on one shifted k-point, with the ions' part from the harmonic modes at Γ. One soft mode can dominate that part in a cell.", "known_error": "These weren't checked against measurements, and defect levels in a quenched cell's gap can inflate them. In 99 chalcogenide cells the electronic constant was a median 6% above that of a method in VASP, and the static one 9%. In this cell, the program warned that the k-points may be too few for this response.", "electronic_dielectric_constant": 17.7, "static_dielectric_constant": 49.0, "mean_born_charges_e": {"Ge": 2.34, "Sb": 3.82, "Se": -2.38, "Te": -1.39}}, "notes_on_the_results": {"remarks": ["1 of the 6 melts showed Bragg peaks at first, and ended amorphous only when cooled again, faster."]}, "run_times": ["r²SCAN+rVV10 relaxation, perturbation theory with a field and Allen–Feldman sums in our DFT code (102 atoms): 3,401 s on 16 vCPUs (AMD EPYC)."]}